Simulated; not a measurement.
{"material": "amorphous Sc₀.₈Ta₀.₂O₁.₇ on GaN", "family": "amorphous insulators on GaN and silicon carbide", "design": {"channel": "GaN", "host": "Sc", "guest": "Ta", "share": 0.2, "nitrogen": 0}, "what": "one periodic stack of amorphous Sc₀.₈Ta₀.₂O₁.₇ and GaN(0001), with two interfaces", "formula": "Ga120Sc32Ta8H18N120O77", "method": "Quenched from the melt with the learned potential PET-MAD, and partly relaxed in r²SCAN with the channel's inner planes held. The barriers use this stack's line-up, HSE06 edges for the channel, and dielectric-dependent PBE0 edges for the vibrating glass. The channel is two mirrored halves, whose backs are capped with hydrogen and face each other across a gap.", "check_against_measurements": {"summary": "Barriers for holes were compared with 18 photoemission values from three groups, mostly of simple oxides on GaN. A change of insulator within one group's values was 0.63 eV off, against 1.03 eV for predicting no change, but among the metal oxides alone it was hardly better than predicting no change. Barriers for electrons failed the same check (1.6 eV off, no better than no change), and oxynitrides, the interface's own dipole and the other properties are unchecked.", "properties": {"barrier for holes": {"bar": "missed, with an error in a change of 0.63 eV, where 0.5 was allowed and predicting no change gives 1.03", "least_change_taken_as_resolved": "0.65 eV"}}, "failed": {"barrier for electrons": "an error in a change of 1.63 eV, against a bar of 0.50 and 1.60 for predicting no change"}}, "known_limit": "Against 12 measured cases on GaN and SiC, ten of this method's conduction edges were within about 0.8 eV, as often high as low. MgO's was about 3 eV too low, and that of an oxide of Al and Ti 1.5 eV too high. So a change in the barrier for electrons between insulators was no better than predicting none.", "caveats": ["By our own rule, a cell is partly crystallised if its cations' strongest Bragg peak is over half a perfect crystal's. Glassy ones have 0.15 to 0.4 of it, and some lie between.", "The hybrid's gaps of these glasses can miss those of real films by about 2 eV either way. Silica's is 9.9 eV against a measured 8.9 (Afanas'ev and Stesmans, 2000), and MgO's barriers on GaN are 2.3 eV for holes and 0.1 for electrons, against a measured 1.2 and 2.8 (Supardan and colleagues, 2019)."], "quench_ps": 14.1, "partly_crystallised": false, "strongest_bragg_peak_of_the_cations": 0.311, "barriers_ev": {"electrons": 1.934, "holes": 0.687}, "r2scan_gap_at_one_k_point_ev": 2.38, "largest_force_left_ev_angstrom": 0.136, "structure_from_learned_potential": {"lattice_angstrom": [[9.567, 5.524, 0.0], [-9.567, 5.524, 0.0], [0.0, 0.0, 47.022]], "sites_fractional": [["Ga", 0.9983, 0.4983, 0.5983], ["Ga", 0.1626, 0.8303, 0.5954], ["Ga", 0.0025, 0.0033, 0.5979], ["Ga", 0.1674, 0.3311, 0.5967], ["Ga", 0.3338, 0.6684, 0.5956], ["Ga", 0.3314, 0.1687, 0.5945], ["Ga", 0.5019, 0.5023, 0.5962], ["Ga", 0.6668, 0.8345, 0.5964], ["Ga", 0.5024, 0.999, 0.5939], ["Ga", 0.6637, 0.3315, 0.5953], ["Ga", 0.8334, 0.669, 0.5974], ["Ga", 0.834, 0.1687, 0.5988], ["N", 0.1636, 0.6633, 0.5833], ["N", 0.3325, 0.9995, 0.5828], ["N", 0.1645, 0.1662, 0.5819], ["N", 0.3328, 0.4995, 0.5831], ["N", 0.5011, 0.8319, 0.5817], ["N", 0.4995, 0.3347, 0.5828], ["N", 0.668, 0.6687, 0.5829], ["N", 0.8347, 0.0029, 0.5843], ["N", 0.6693, 0.1672, 0.5826], ["N", 0.8328, 0.5008, 0.5837], ["N", 0.9986, 0.836, 0.5832], ["N", 0.0007, 0.3337, 0.5843], ["Ga", 0.1659, 0.6656, 0.5415], ["Ga", 0.333, 0.9997, 0.5411], ["Ga", 0.1656, 0.1664, 0.541], ["Ga", 0.3332, 0.4997, 0.5415], ["Ga", 0.5004, 0.8327, 0.5407], ["Ga", 0.5002, 0.3338, 0.5411], ["Ga", 0.6671, 0.6671, 0.5415], ["Ga", 0.8338, 0.0009, 0.5421], ["Ga", 0.6679, 0.1668, 0.5412], ["Ga", 0.8339, 0.5007, 0.5418], ["Ga", 0.9994, 0.834, 0.5416], ["Ga", 1.0, 0.3334, 0.5422], ["N", 0.0, 0.5, 0.5278], ["N", 0.1667, 0.8333, 0.5278], ["N", 0.0, 0.0, 0.5278], ["N", 0.1667, 0.3333, 0.5278], ["N", 0.3333, 0.6667, 0.5278], ["N", 0.3333, 0.1667, 0.5278], ["N", 0.5, 0.5, 0.5278], ["N", 0.6667, 0.8333, 0.5278], ["N", 0.5, 0.0, 0.5278], ["N", 0.6667, 0.3333, 0.5278], ["N", 0.8333, 0.6667, 0.5278], ["N", 0.8333, 0.1667, 0.5278], ["Ga", 0.0, 0.5, 0.4862], ["Ga", 0.1667, 0.8333, 0.4862], ["Ga", 0.0, 0.0, 0.4862], ["Ga", 0.1667, 0.3333, 0.4862], ["Ga", 0.3333, 0.6667, 0.4862], ["Ga", 0.3333, 0.1667, 0.4862], ["Ga", 0.5, 0.5, 0.4862], ["Ga", 0.6667, 0.8333, 0.4862], ["Ga", 0.5, 0.0, 0.4862], ["Ga", 0.6667, 0.3333, 0.4862], ["Ga", 0.8333, 0.6667, 0.4862], ["Ga", 0.8333, 0.1667, 0.4862], ["N", 0.1667, 0.6667, 0.4726], ["N", 0.3333, 1.0, 0.4726], ["N", 0.1667, 0.1667, 0.4726], ["N", 0.3333, 0.5, 0.4726], ["N", 0.5, 0.8333, 0.4726], ["N", 0.5, 0.3333, 0.4726], ["N", 0.6667, 0.6667, 0.4726], ["N", 0.8333, 1.0, 0.4726], ["N", 0.6667, 0.1667, 0.4726], ["N", 0.8333, 0.5, 0.4726], ["N", 0.0, 0.8333, 0.4726], ["N", 1.0, 0.3333, 0.4726], ["Ga", 0.1667, 0.6667, 0.431], ["Ga", 0.3333, 1.0, 0.431], ["Ga", 0.1667, 0.1667, 0.431], ["Ga", 0.3333, 0.5, 0.431], ["Ga", 0.5, 0.8333, 0.431], ["Ga", 0.5, 0.3333, 0.431], ["Ga", 0.6667, 0.6667, 0.431], ["Ga", 0.8333, 1.0, 0.431], ["Ga", 0.6667, 0.1667, 0.431], ["Ga", 0.8333, 0.5, 0.431], ["Ga", 0.0, 0.8333, 0.431], ["Ga", 1.0, 0.3333, 0.431], ["N", 0.0, 0.5, 0.4174], ["N", 0.1667, 0.8333, 0.4174], ["N", 0.0, 0.0, 0.4174], ["N", 0.1667, 0.3333, 0.4174], ["N", 0.3333, 0.6667, 0.4174], ["N", 0.3333, 0.1667, 0.4174], ["N", 0.5, 0.5, 0.4174], ["N", 0.6667, 0.8333, 0.4174], ["N", 0.5, 0.0, 0.4174], ["N", 0.6667, 0.3333, 0.4174], ["N", 0.8333, 0.6667, 0.4174], ["N", 0.8333, 0.1667, 0.4174], ["Ga", 0.0, 0.5, 0.3758], ["Ga", 0.1667, 0.8333, 0.3758], ["Ga", 0.0, 0.0, 0.3758], ["Ga", 0.1667, 0.3333, 0.3758], ["Ga", 0.3333, 0.6667, 0.3758], ["Ga", 0.3333, 0.1667, 0.3758], ["Ga", 0.5, 0.5, 0.3758], ["Ga", 0.6667, 0.8333, 0.3758], ["Ga", 0.5, 0.0, 0.3758], ["Ga", 0.6667, 0.3333, 0.3758], ["Ga", 0.8333, 0.6667, 0.3758], ["Ga", 0.8333, 0.1667, 0.3758], ["N", 0.1667, 0.6667, 0.3621], ["N", 0.3333, 1.0, 0.3621], ["N", 0.1667, 0.1667, 0.3621], ["N", 0.3333, 0.5, 0.3621], ["N", 0.5, 0.8333, 0.3621], ["N", 0.5, 0.3333, 0.3621], ["N", 0.6667, 0.6667, 0.3621], ["N", 0.8333, 1.0, 0.3621], ["N", 0.6667, 0.1667, 0.3621], ["N", 0.8333, 0.5, 0.3621], ["N", 0.0, 0.8333, 0.3621], ["N", 1.0, 0.3333, 0.3621], ["H", 0.3333, 1.0, 0.3405], ["H", 0.1667, 0.1667, 0.3405], ["H", 0.3333, 0.5, 0.3405], ["H", 0.5, 0.8333, 0.3405], ["H", 0.6667, 0.6667, 0.3405], ["H", 0.6667, 0.1667, 0.3405], ["H", 0.8333, 0.5, 0.3405], ["H", 0.0, 0.8333, 0.3405], ["H", 1.0, 0.3333, 0.3405], ["Ga", 0.001, 0.5029, 0.9997], ["Ga", 0.1658, 0.8318, 0.9984], ["Ga", 0.004, 0.0035, 0.0008], ["Ga", 0.1642, 0.334, 0.0015], ["Ga", 0.334, 0.6697, 0.998], ["Ga", 0.3338, 0.1663, 0.0022], ["Ga", 0.5002, 0.5017, 0.0071], ["Ga", 0.6676, 0.8378, 0.9973], ["Ga", 0.5006, 0.0004, 0.9995], ["Ga", 0.6733, 0.3377, 0.9991], ["Ga", 0.8359, 0.671, 0.0003], ["Ga", 0.8314, 0.1653, 0.9982], ["N", 0.1681, 0.6672, 0.0135], ["N", 0.333, 0.9988, 0.0133], ["N", 0.1696, 0.1697, 0.0147], ["N", 0.3327, 0.5022, 0.0135], ["N", 0.5023, 0.835, 0.0129], ["N", 0.5028, 0.3348, 0.0135], ["N", 0.6666, 0.6707, 0.0131], ["N", 0.8349, 0.001, 0.013], ["N", 0.6658, 0.1676, 0.0134], ["N", 0.8336, 0.5038, 0.014], ["N", 0.0036, 0.837, 0.014], ["N", 0.9974, 0.3332, 0.0132], ["Ga", 0.1667, 0.6668, 0.0547], ["Ga", 0.333, 0.9984, 0.055], ["Ga", 0.1665, 0.1665, 0.0558], ["Ga", 0.3316, 0.5009, 0.0558], ["Ga", 0.5007, 0.8336, 0.0544], ["Ga", 0.5011, 0.3321, 0.056], ["Ga", 0.6689, 0.6698, 0.0556], ["Ga", 0.8333, 0.0005, 0.0546], ["Ga", 0.6667, 0.1663, 0.0548], ["Ga", 0.8336, 0.5004, 0.0551], ["Ga", 0.0016, 0.8342, 0.0551], ["Ga", 0.9984, 0.333, 0.0549], ["N", 0.0, 0.5, 0.0688], ["N", 0.1667, 0.8333, 0.0688], ["N", 0.0, 0.0, 0.0688], ["N", 0.1667, 0.3333, 0.0688], ["N", 0.3333, 0.6667, 0.0688], ["N", 0.3333, 0.1667, 0.0688], ["N", 0.5, 0.5, 0.0688], ["N", 0.6667, 0.8333, 0.0688], ["N", 0.5, 0.0, 0.0688], ["N", 0.6667, 0.3333, 0.0688], ["N", 0.8333, 0.6667, 0.0688], ["N", 0.8333, 0.1667, 0.0688], ["Ga", 0.0, 0.5, 0.1105], ["Ga", 0.1667, 0.8333, 0.1105], ["Ga", 0.0, 0.0, 0.1105], ["Ga", 0.1667, 0.3333, 0.1105], ["Ga", 0.3333, 0.6667, 0.1105], ["Ga", 0.3333, 0.1667, 0.1105], ["Ga", 0.5, 0.5, 0.1105], ["Ga", 0.6667, 0.8333, 0.1105], ["Ga", 0.5, 0.0, 0.1105], ["Ga", 0.6667, 0.3333, 0.1105], ["Ga", 0.8333, 0.6667, 0.1105], ["Ga", 0.8333, 0.1667, 0.1105], ["N", 0.1667, 0.6667, 0.1241], ["N", 0.3333, 1.0, 0.1241], ["N", 0.1667, 0.1667, 0.1241], ["N", 0.3333, 0.5, 0.1241], ["N", 0.5, 0.8333, 0.1241], ["N", 0.5, 0.3333, 0.1241], ["N", 0.6667, 0.6667, 0.1241], ["N", 0.8333, 1.0, 0.1241], ["N", 0.6667, 0.1667, 0.1241], ["N", 0.8333, 0.5, 0.1241], ["N", 0.0, 0.8333, 0.1241], ["N", 1.0, 0.3333, 0.1241], ["Ga", 0.1667, 0.6667, 0.1657], ["Ga", 0.3333, 1.0, 0.1657], ["Ga", 0.1667, 0.1667, 0.1657], ["Ga", 0.3333, 0.5, 0.1657], ["Ga", 0.5, 0.8333, 0.1657], ["Ga", 0.5, 0.3333, 0.1657], ["Ga", 0.6667, 0.6667, 0.1657], ["Ga", 0.8333, 1.0, 0.1657], ["Ga", 0.6667, 0.1667, 0.1657], ["Ga", 0.8333, 0.5, 0.1657], ["Ga", 0.0, 0.8333, 0.1657], ["Ga", 1.0, 0.3333, 0.1657], ["N", 0.0, 0.5, 0.1793], ["N", 0.1667, 0.8333, 0.1793], ["N", 0.0, 0.0, 0.1793], ["N", 0.1667, 0.3333, 0.1793], ["N", 0.3333, 0.6667, 0.1793], ["N", 0.3333, 0.1667, 0.1793], ["N", 0.5, 0.5, 0.1793], ["N", 0.6667, 0.8333, 0.1793], ["N", 0.5, 0.0, 0.1793], ["N", 0.6667, 0.3333, 0.1793], ["N", 0.8333, 0.6667, 0.1793], ["N", 0.8333, 0.1667, 0.1793], ["Ga", 0.0, 0.5, 0.2209], ["Ga", 0.1667, 0.8333, 0.2209], ["Ga", 0.0, 0.0, 0.2209], ["Ga", 0.1667, 0.3333, 0.2209], ["Ga", 0.3333, 0.6667, 0.2209], ["Ga", 0.3333, 0.1667, 0.2209], ["Ga", 0.5, 0.5, 0.2209], ["Ga", 0.6667, 0.8333, 0.2209], ["Ga", 0.5, 0.0, 0.2209], ["Ga", 0.6667, 0.3333, 0.2209], ["Ga", 0.8333, 0.6667, 0.2209], ["Ga", 0.8333, 0.1667, 0.2209], ["N", 0.1667, 0.6667, 0.2345], ["N", 0.3333, 1.0, 0.2345], ["N", 0.1667, 0.1667, 0.2345], ["N", 0.3333, 0.5, 0.2345], ["N", 0.5, 0.8333, 0.2345], ["N", 0.5, 0.3333, 0.2345], ["N", 0.6667, 0.6667, 0.2345], ["N", 0.8333, 1.0, 0.2345], ["N", 0.6667, 0.1667, 0.2345], ["N", 0.8333, 0.5, 0.2345], ["N", 0.0, 0.8333, 0.2345], ["N", 1.0, 0.3333, 0.2345], ["H", 0.3333, 1.0, 0.2562], ["H", 0.1667, 0.1667, 0.2562], ["H", 0.3333, 0.5, 0.2562], ["H", 0.5, 0.8333, 0.2562], ["H", 0.6667, 0.6667, 0.2562], ["H", 0.6667, 0.1667, 0.2562], ["H", 0.8333, 0.5, 0.2562], ["H", 0.0, 0.8333, 0.2562], ["H", 1.0, 0.3333, 0.2562], ["O", 0.3147, 0.3196, 0.9143], ["Sc", 0.3195, 0.8083, 0.9372], ["Ta", 0.1987, 0.1964, 0.9418], ["O", 0.2319, 0.0456, 0.6821], ["Sc", 0.5149, 0.1772, 0.9401], ["O", 0.9798, 0.5036, 0.9613], ["O", 0.0949, 0.0785, 0.9071], ["Sc", 0.4224, 0.163, 0.756], ["O", 0.6682, 0.8439, 0.6364], ["O", 0.486, 0.677, 0.6787], ["O", 0.4586, 0.042, 0.7289], ["O", 0.6541, 0.9683, 0.6828], ["Sc", 0.0215, 0.6832, 0.7475], ["O", 0.3429, 0.6804, 0.9599], ["Sc", 0.3031, 0.2099, 0.8795], ["O", 0.8361, 0.1848, 0.639], ["O", 0.0873, 0.5659, 0.7791], ["Sc", 0.5806, 0.1788, 0.8759], ["O", 0.675, 0.1817, 0.9137], ["O", 0.8175, 0.4946, 0.6776], ["O", 0.7877, 0.1684, 0.7502], ["O", 0.0286, 0.0246, 0.9613], ["Sc", 0.8771, 0.3004, 0.8308], ["Sc", 0.0428, 0.8807, 0.8782], ["O", 0.2792, 0.7715, 0.8366], ["O", 0.7328, 0.2332, 0.6917], ["Ta", 0.1811, 0.1686, 0.6627], ["Sc", 0.7296, 0.7605, 0.7221], ["O", 0.6533, 0.3027, 0.6345], ["O", 0.1531, 0.9048, 0.746], ["O", 0.4267, 0.1547, 0.9024], ["Sc", 0.346, 0.1013, 0.8224], ["O", 0.836, 0.6815, 0.7394], ["O", 0.3969, 0.5501, 0.74], ["O", 0.1673, 0.0904, 0.8062], ["O", 0.3673, 0.8714, 0.6793], ["Sc", 0.062, 0.9593, 0.7746], ["O", 0.4883, 0.0311, 0.8455], ["O", 0.9873, 0.7062, 0.851], ["O", 0.9006, 0.4766, 0.7377], ["O", 0.0638, 0.7374, 0.6982], ["Sc", 0.0146, 0.5755, 0.8781], ["O", 0.9312, 0.921, 0.8515], ["O", 0.6248, 0.5675, 0.7011], ["O", 0.5627, 0.3433, 0.7351], ["O", 0.2378, 0.7085, 0.7327], ["O", 0.4965, 0.2717, 0.7951], ["Sc", 0.6428, 0.0664, 0.7191], ["Sc", 0.8453, 0.0105, 0.6634], ["O", 0.303, 0.3411, 0.6852], ["Sc", 0.9909, 0.6695, 0.6607], ["O", 0.1682, 0.744, 0.9001], ["O", 0.6471, 0.9722, 0.7981], ["Sc", 0.9791, 0.6673, 0.9383], ["Sc", 0.6768, 0.6658, 0.6608], ["O", 0.1685, 0.3194, 0.9625], ["O", 0.7337, 0.3328, 0.8526], ["O", 0.4892, 0.998, 0.9592], ["Ta", 0.794, 0.0217, 0.7735], ["Sc", 0.109, 0.2167, 0.7293], ["O", 0.1134, 0.3851, 0.7474], ["Sc", 0.3494, 0.5043, 0.6553], ["Sc", 0.3212, 0.986, 0.6503], ["O", 0.1944, 0.3259, 0.6359], ["Sc", 0.3347, 0.8832, 0.8726], ["O", 0.672, 0.3339, 0.96], ["Sc", 0.006, 0.0974, 0.8264], ["Sc", 0.444, 0.8905, 0.808], ["O", 0.6879, 0.8586, 0.9582], ["Sc", 0.436, 0.4135, 0.721], ["Ta", 0.4978, 0.8364, 0.6604], ["O", 0.699, 0.5638, 0.821], ["O", 0.9898, 0.2987, 0.9075], ["Ta", 0.264, 0.5915, 0.7563], ["O", 0.5123, 0.5188, 0.6355], ["O", 0.2391, 0.0058, 0.8619], ["O", 0.8088, 0.8364, 0.6845], ["O", 0.4884, 0.9745, 0.6327], ["O", 0.129, 0.2092, 0.8605], ["O", 0.8736, 0.9217, 0.7969], ["Sc", 0.8536, 0.3373, 0.9361], ["O", 0.9741, 0.4873, 0.6382], ["O", 0.4753, 0.2776, 0.8496], ["Ta", 0.6426, 0.3771, 0.821], ["O", 0.6878, 0.9025, 0.7422], ["O", 0.4665, 0.9005, 0.9051], ["O", 0.0049, 0.7601, 0.7934], ["O", 0.1619, 0.8157, 0.9592], ["O", 0.89, 0.5009, 0.9095], ["O", 0.1549, 0.8228, 0.6347], ["Ta", 0.7983, 0.3301, 0.6578], ["Sc", 0.2529, 0.8896, 0.7128], ["O", 0.0316, 0.4849, 0.8416], ["O", 0.015, 0.0378, 0.6374], ["O", 0.9304, 0.2025, 0.7983], ["O", 0.9764, 0.0554, 0.7509], ["O", 0.8481, 0.7039, 0.9622], ["O", 0.3103, 0.1526, 0.6336], ["O", 0.3684, 0.7069, 0.7858], ["O", 0.3371, 0.1727, 0.9617], ["O", 0.8685, 0.1437, 0.8548], ["O", 0.7868, 0.3649, 0.7994], ["Sc", 0.8693, 0.7587, 0.8228], ["O", 0.0275, 0.1432, 0.6875], ["Sc", 0.9296, 0.3639, 0.7655], ["Sc", 0.7463, 0.4838, 0.7184], ["Sc", 0.0982, 0.6614, 0.817], ["O", 0.286, 0.2255, 0.7407], ["O", 0.37, 0.0008, 0.7899], ["O", 0.9297, 0.7835, 0.9112], ["Ta", 0.9671, 0.1473, 0.8882], ["Sc", 0.8645, 0.8747, 0.9388], ["O", 0.8072, 0.1592, 0.9596], ["Sc", 0.6578, 0.9973, 0.9326], ["O", 0.8368, 0.6821, 0.6365], ["O", 0.8185, 0.9958, 0.9093], ["O", 0.3522, 0.6734, 0.6347]]}, "structure_after_r2scan": {"lattice_angstrom": [[9.567, 5.524, 0.0], [-9.567, 5.524, 0.0], [0.0, 0.0, 47.022]], "sites_fractional": [["Ga", 0.9983, 0.4962, 0.5984], ["Ga", 0.1628, 0.8287, 0.5959], ["Ga", 0.0023, 0.0014, 0.5979], ["Ga", 0.1677, 0.3294, 0.5971], ["Ga", 0.3338, 0.6662, 0.5959], ["Ga", 0.3313, 0.1665, 0.5949], ["Ga", 0.5013, 0.5, 0.5965], ["Ga", 0.6667, 0.8321, 0.5966], ["Ga", 0.5023, 0.997, 0.5942], ["Ga", 0.664, 0.3296, 0.5956], ["Ga", 0.8338, 0.667, 0.5975], ["Ga", 0.8341, 0.1667, 0.599], ["N", 0.164, 0.6619, 0.5835], ["N", 0.3326, 0.9977, 0.5829], ["N", 0.1649, 0.1647, 0.5821], ["N", 0.3329, 0.4978, 0.5831], ["N", 0.501, 0.8299, 0.5819], ["N", 0.4996, 0.3328, 0.5829], ["N", 0.6679, 0.6666, 0.5831], ["N", 0.8345, 0.001, 0.5844], ["N", 0.6692, 0.1652, 0.5827], ["N", 0.8329, 0.4988, 0.5837], ["N", 0.9991, 0.8344, 0.5833], ["N", 0.0011, 0.3318, 0.5843], ["Ga", 0.166, 0.6655, 0.5417], ["Ga", 0.333, 0.9995, 0.5413], ["Ga", 0.1657, 0.1663, 0.5412], ["Ga", 0.3331, 0.4994, 0.5417], ["Ga", 0.5004, 0.8325, 0.5409], ["Ga", 0.5001, 0.3337, 0.5413], ["Ga", 0.6672, 0.6669, 0.5417], ["Ga", 0.8338, 0.0007, 0.5423], ["Ga", 0.6679, 0.1667, 0.5414], ["Ga", 0.8338, 0.5005, 0.542], ["Ga", 0.9995, 0.8339, 0.5418], ["Ga", 0.0001, 0.3332, 0.5423], ["N", 0.0, 0.5, 0.5278], ["N", 0.1667, 0.8333, 0.5278], ["N", 0.0, 0.0, 0.5278], ["N", 0.1667, 0.3333, 0.5278], ["N", 0.3333, 0.6667, 0.5278], ["N", 0.3333, 0.1667, 0.5278], ["N", 0.5, 0.5, 0.5278], ["N", 0.6667, 0.8333, 0.5278], ["N", 0.5, 0.0, 0.5278], ["N", 0.6667, 0.3333, 0.5278], ["N", 0.8333, 0.6667, 0.5278], ["N", 0.8333, 0.1667, 0.5278], ["Ga", 0.0, 0.5, 0.4862], ["Ga", 0.1667, 0.8333, 0.4862], ["Ga", 0.0, 0.0, 0.4862], ["Ga", 0.1667, 0.3333, 0.4862], ["Ga", 0.3333, 0.6667, 0.4862], ["Ga", 0.3333, 0.1667, 0.4862], ["Ga", 0.5, 0.5, 0.4862], ["Ga", 0.6667, 0.8333, 0.4862], ["Ga", 0.5, 0.0, 0.4862], ["Ga", 0.6667, 0.3333, 0.4862], ["Ga", 0.8333, 0.6667, 0.4862], ["Ga", 0.8333, 0.1667, 0.4862], ["N", 0.1667, 0.6667, 0.4726], ["N", 0.3333, 1.0, 0.4726], ["N", 0.1667, 0.1667, 0.4726], ["N", 0.3333, 0.5, 0.4726], ["N", 0.5, 0.8333, 0.4726], ["N", 0.5, 0.3333, 0.4726], ["N", 0.6667, 0.6667, 0.4726], ["N", 0.8333, 1.0, 0.4726], ["N", 0.6667, 0.1667, 0.4726], ["N", 0.8333, 0.5, 0.4726], ["N", 0.0, 0.8333, 0.4726], ["N", 1.0, 0.3333, 0.4726], ["Ga", 0.1667, 0.6667, 0.431], ["Ga", 0.3333, 1.0, 0.431], ["Ga", 0.1667, 0.1667, 0.431], ["Ga", 0.3333, 0.5, 0.431], ["Ga", 0.5, 0.8333, 0.431], ["Ga", 0.5, 0.3333, 0.431], ["Ga", 0.6667, 0.6667, 0.431], ["Ga", 0.8333, 1.0, 0.431], ["Ga", 0.6667, 0.1667, 0.431], ["Ga", 0.8333, 0.5, 0.431], ["Ga", 0.0, 0.8333, 0.431], ["Ga", 1.0, 0.3333, 0.431], ["N", 0.0, 0.5, 0.4174], ["N", 0.1667, 0.8333, 0.4174], ["N", 0.0, 0.0, 0.4174], ["N", 0.1667, 0.3333, 0.4174], ["N", 0.3333, 0.6667, 0.4174], ["N", 0.3333, 0.1667, 0.4174], ["N", 0.5, 0.5, 0.4174], ["N", 0.6667, 0.8333, 0.4174], ["N", 0.5, 0.0, 0.4174], ["N", 0.6667, 0.3333, 0.4174], ["N", 0.8333, 0.6667, 0.4174], ["N", 0.8333, 0.1667, 0.4174], ["Ga", 0.0, 0.5, 0.3758], ["Ga", 0.1667, 0.8333, 0.3758], ["Ga", 0.0, 0.0, 0.3758], ["Ga", 0.1667, 0.3333, 0.3758], ["Ga", 0.3333, 0.6667, 0.3758], ["Ga", 0.3333, 0.1667, 0.3758], ["Ga", 0.5, 0.5, 0.3758], ["Ga", 0.6667, 0.8333, 0.3758], ["Ga", 0.5, 0.0, 0.3758], ["Ga", 0.6667, 0.3333, 0.3758], ["Ga", 0.8333, 0.6667, 0.3758], ["Ga", 0.8333, 0.1667, 0.3758], ["N", 0.1667, 0.6667, 0.3621], ["N", 0.3333, 1.0, 0.3621], ["N", 0.1667, 0.1667, 0.3621], ["N", 0.3333, 0.5, 0.3621], ["N", 0.5, 0.8333, 0.3621], ["N", 0.5, 0.3333, 0.3621], ["N", 0.6667, 0.6667, 0.3621], ["N", 0.8333, 1.0, 0.3621], ["N", 0.6667, 0.1667, 0.3621], ["N", 0.8333, 0.5, 0.3621], ["N", 0.0, 0.8333, 0.3621], ["N", 1.0, 0.3333, 0.3621], ["H", 0.3333, 1.0, 0.3405], ["H", 0.1667, 0.1667, 0.3405], ["H", 0.3333, 0.5, 0.3405], ["H", 0.5, 0.8333, 0.3405], ["H", 0.6667, 0.6667, 0.3405], ["H", 0.6667, 0.1667, 0.3405], ["H", 0.8333, 0.5, 0.3405], ["H", 0.0, 0.8333, 0.3405], ["H", 1.0, 0.3333, 0.3405], ["Ga", 0.9983, 0.4997, 0.9995], ["Ga", 0.1634, 0.8286, 0.9985], ["Ga", 0.0015, 0.0006, 0.0007], ["Ga", 0.1629, 0.3314, 0.0011], ["Ga", 0.332, 0.667, 0.9984], ["Ga", 0.331, 0.1629, 0.002], ["Ga", 0.4985, 0.4997, 0.0066], ["Ga", 0.6657, 0.8354, 0.9975], ["Ga", 0.4988, 0.9978, 0.9995], ["Ga", 0.6706, 0.3346, 0.9986], ["Ga", 0.834, 0.668, 0.0002], ["Ga", 0.8292, 0.1626, 0.998], ["N", 0.1655, 0.6643, 0.0136], ["N", 0.3311, 0.9962, 0.0132], ["N", 0.1675, 0.1671, 0.0147], ["N", 0.331, 0.4993, 0.0135], ["N", 0.5005, 0.8329, 0.0131], ["N", 0.5003, 0.3323, 0.0132], ["N", 0.6651, 0.6684, 0.0131], ["N", 0.8331, 0.999, 0.0131], ["N", 0.6641, 0.1654, 0.0134], ["N", 0.8309, 0.5005, 0.0138], ["N", 0.0017, 0.8343, 0.014], ["N", 0.9962, 0.3307, 0.013], ["Ga", 0.1663, 0.6664, 0.0547], ["Ga", 0.3328, 0.9981, 0.0549], ["Ga", 0.1662, 0.1663, 0.0557], ["Ga", 0.3313, 0.5005, 0.0557], ["Ga", 0.5004, 0.8335, 0.0545], ["Ga", 0.5009, 0.3319, 0.0557], ["Ga", 0.6687, 0.6695, 0.0554], ["Ga", 0.8332, 0.0004, 0.0545], ["Ga", 0.6665, 0.1662, 0.0546], ["Ga", 0.8332, 0.5, 0.0549], ["Ga", 0.0012, 0.8339, 0.055], ["Ga", 0.9983, 0.3327, 0.0546], ["N", 0.0, 0.5, 0.0688], ["N", 0.1667, 0.8333, 0.0688], ["N", 0.0, 0.0, 0.0688], ["N", 0.1667, 0.3333, 0.0688], ["N", 0.3333, 0.6667, 0.0688], ["N", 0.3333, 0.1667, 0.0688], ["N", 0.5, 0.5, 0.0688], ["N", 0.6667, 0.8333, 0.0688], ["N", 0.5, 0.0, 0.0688], ["N", 0.6667, 0.3333, 0.0688], ["N", 0.8333, 0.6667, 0.0688], ["N", 0.8333, 0.1667, 0.0688], ["Ga", 0.0, 0.5, 0.1105], ["Ga", 0.1667, 0.8333, 0.1105], ["Ga", 0.0, 0.0, 0.1105], ["Ga", 0.1667, 0.3333, 0.1105], ["Ga", 0.3333, 0.6667, 0.1105], ["Ga", 0.3333, 0.1667, 0.1105], ["Ga", 0.5, 0.5, 0.1105], ["Ga", 0.6667, 0.8333, 0.1105], ["Ga", 0.5, 0.0, 0.1105], ["Ga", 0.6667, 0.3333, 0.1105], ["Ga", 0.8333, 0.6667, 0.1105], ["Ga", 0.8333, 0.1667, 0.1105], ["N", 0.1667, 0.6667, 0.1241], ["N", 0.3333, 1.0, 0.1241], ["N", 0.1667, 0.1667, 0.1241], ["N", 0.3333, 0.5, 0.1241], ["N", 0.5, 0.8333, 0.1241], ["N", 0.5, 0.3333, 0.1241], ["N", 0.6667, 0.6667, 0.1241], ["N", 0.8333, 1.0, 0.1241], ["N", 0.6667, 0.1667, 0.1241], ["N", 0.8333, 0.5, 0.1241], ["N", 0.0, 0.8333, 0.1241], ["N", 1.0, 0.3333, 0.1241], ["Ga", 0.1667, 0.6667, 0.1657], ["Ga", 0.3333, 1.0, 0.1657], ["Ga", 0.1667, 0.1667, 0.1657], ["Ga", 0.3333, 0.5, 0.1657], ["Ga", 0.5, 0.8333, 0.1657], ["Ga", 0.5, 0.3333, 0.1657], ["Ga", 0.6667, 0.6667, 0.1657], ["Ga", 0.8333, 1.0, 0.1657], ["Ga", 0.6667, 0.1667, 0.1657], ["Ga", 0.8333, 0.5, 0.1657], ["Ga", 0.0, 0.8333, 0.1657], ["Ga", 1.0, 0.3333, 0.1657], ["N", 0.0, 0.5, 0.1793], ["N", 0.1667, 0.8333, 0.1793], ["N", 0.0, 0.0, 0.1793], ["N", 0.1667, 0.3333, 0.1793], ["N", 0.3333, 0.6667, 0.1793], ["N", 0.3333, 0.1667, 0.1793], ["N", 0.5, 0.5, 0.1793], ["N", 0.6667, 0.8333, 0.1793], ["N", 0.5, 0.0, 0.1793], ["N", 0.6667, 0.3333, 0.1793], ["N", 0.8333, 0.6667, 0.1793], ["N", 0.8333, 0.1667, 0.1793], ["Ga", 0.0, 0.5, 0.2209], ["Ga", 0.1667, 0.8333, 0.2209], ["Ga", 0.0, 0.0, 0.2209], ["Ga", 0.1667, 0.3333, 0.2209], ["Ga", 0.3333, 0.6667, 0.2209], ["Ga", 0.3333, 0.1667, 0.2209], ["Ga", 0.5, 0.5, 0.2209], ["Ga", 0.6667, 0.8333, 0.2209], ["Ga", 0.5, 0.0, 0.2209], ["Ga", 0.6667, 0.3333, 0.2209], ["Ga", 0.8333, 0.6667, 0.2209], ["Ga", 0.8333, 0.1667, 0.2209], ["N", 0.1667, 0.6667, 0.2345], ["N", 0.3333, 1.0, 0.2345], ["N", 0.1667, 0.1667, 0.2345], ["N", 0.3333, 0.5, 0.2345], ["N", 0.5, 0.8333, 0.2345], ["N", 0.5, 0.3333, 0.2345], ["N", 0.6667, 0.6667, 0.2345], ["N", 0.8333, 1.0, 0.2345], ["N", 0.6667, 0.1667, 0.2345], ["N", 0.8333, 0.5, 0.2345], ["N", 0.0, 0.8333, 0.2345], ["N", 1.0, 0.3333, 0.2345], ["H", 0.3333, 1.0, 0.2562], ["H", 0.1667, 0.1667, 0.2562], ["H", 0.3333, 0.5, 0.2562], ["H", 0.5, 0.8333, 0.2562], ["H", 0.6667, 0.6667, 0.2562], ["H", 0.6667, 0.1667, 0.2562], ["H", 0.8333, 0.5, 0.2562], ["H", 0.0, 0.8333, 0.2562], ["H", 1.0, 0.3333, 0.2562], ["O", 0.3165, 0.3081, 0.9145], ["Sc", 0.3152, 0.7985, 0.9374], ["Ta", 0.1934, 0.1879, 0.9415], ["O", 0.2299, 0.0425, 0.6822], ["Sc", 0.5072, 0.1664, 0.9395], ["O", 0.9718, 0.4949, 0.9614], ["O", 0.0896, 0.0695, 0.9071], ["Sc", 0.4196, 0.1533, 0.7563], ["O", 0.667, 0.8377, 0.6364], ["O", 0.4862, 0.6734, 0.6792], ["O", 0.4588, 0.0336, 0.7296], ["O", 0.6549, 0.965, 0.6824], ["Sc", 0.0112, 0.6746, 0.7477], ["O", 0.3393, 0.672, 0.9604], ["Sc", 0.2987, 0.1993, 0.8791], ["O", 0.8354, 0.1816, 0.6389], ["O", 0.0856, 0.5606, 0.7784], ["Sc", 0.5794, 0.1757, 0.8754], ["O", 0.6692, 0.1749, 0.9137], ["O", 0.8198, 0.4918, 0.6772], ["O", 0.7894, 0.1637, 0.7497], ["O", 0.0231, 0.0174, 0.9614], ["Sc", 0.8758, 0.295, 0.8302], ["Sc", 0.0361, 0.872, 0.8775], ["O", 0.2748, 0.767, 0.8385], ["O", 0.7309, 0.2318, 0.6918], ["Ta", 0.1785, 0.1627, 0.6628], ["Sc", 0.7082, 0.7401, 0.7223], ["O", 0.6535, 0.3008, 0.6346], ["O", 0.1521, 0.8941, 0.7463], ["O", 0.4134, 0.1271, 0.9015], ["Sc", 0.341, 0.0915, 0.8224], ["O", 0.8251, 0.669, 0.7386], ["O", 0.4092, 0.5496, 0.7419], ["O", 0.1633, 0.0808, 0.8063], ["O", 0.3688, 0.8672, 0.6794], ["Sc", 0.0599, 0.9529, 0.7741], ["O", 0.4874, 0.0238, 0.8463], ["O", 0.9833, 0.7001, 0.8504], ["O", 0.8975, 0.4692, 0.7373], ["O", 0.0673, 0.7272, 0.6989], ["Sc", 0.0177, 0.5732, 0.8772], ["O", 0.9233, 0.9126, 0.8512], ["O", 0.616, 0.5502, 0.7], ["O", 0.5587, 0.3318, 0.7354], ["O", 0.251, 0.7032, 0.7328], ["O", 0.4913, 0.2604, 0.7953], ["Sc", 0.6439, 0.0616, 0.719], ["Sc", 0.8428, 0.9995, 0.6642], ["O", 0.2956, 0.334, 0.6862], ["Sc", 0.9928, 0.6658, 0.6611], ["O", 0.1657, 0.7395, 0.9009], ["O", 0.6451, 0.9673, 0.7976], ["Sc", 0.9769, 0.6604, 0.9378], ["Sc", 0.6748, 0.6551, 0.6608], ["O", 0.1687, 0.3141, 0.9623], ["O", 0.7315, 0.3262, 0.8516], ["O", 0.4848, 0.9912, 0.9595], ["Ta", 0.793, 0.0158, 0.7733], ["Sc", 0.1084, 0.2101, 0.7289], ["O", 0.1184, 0.3812, 0.7476], ["Sc", 0.3473, 0.4996, 0.6563], ["Sc", 0.3212, 0.9828, 0.6511], ["O", 0.1944, 0.3232, 0.6361], ["Sc", 0.3344, 0.8839, 0.8741], ["O", 0.6636, 0.3245, 0.9597], ["Sc", 0.0034, 0.0899, 0.8263], ["Sc", 0.4427, 0.8817, 0.8096], ["O", 0.6841, 0.853, 0.9586], ["Sc", 0.4322, 0.4022, 0.7219], ["Ta", 0.4986, 0.832, 0.6603], ["O", 0.694, 0.5552, 0.8203], ["O", 0.9862, 0.2857, 0.9084], ["Ta", 0.2683, 0.5844, 0.7572], ["O", 0.5084, 0.5129, 0.6357], ["O", 0.2315, 0.9971, 0.8613], ["O", 0.7997, 0.824, 0.6854], ["O", 0.4867, 0.9698, 0.6328], ["O", 0.1239, 0.1984, 0.8607], ["O", 0.8706, 0.914, 0.7965], ["Sc", 0.8488, 0.3291, 0.9356], ["O", 0.9751, 0.4839, 0.6381], ["O", 0.4725, 0.2685, 0.8501], ["Ta", 0.6407, 0.3695, 0.8202], ["O", 0.6867, 0.8974, 0.7417], ["O", 0.4652, 0.8892, 0.9063], ["O", 0.9986, 0.7505, 0.7927], ["O", 0.1583, 0.8073, 0.9596], ["O", 0.8925, 0.4941, 0.9087], ["O", 0.1554, 0.8199, 0.6351], ["Ta", 0.7985, 0.3261, 0.6576], ["Sc", 0.2566, 0.8755, 0.7142], ["O", 0.0305, 0.4801, 0.8409], ["O", 0.0129, 0.0322, 0.6374], ["O", 0.9286, 0.1954, 0.7982], ["O", 0.977, 0.0521, 0.7512], ["O", 0.8452, 0.697, 0.9621], ["O", 0.3095, 0.1484, 0.6338], ["O", 0.3616, 0.6934, 0.7884], ["O", 0.3303, 0.1625, 0.9617], ["O", 0.8647, 0.1393, 0.855], ["O", 0.7845, 0.3582, 0.7986], ["Sc", 0.864, 0.7503, 0.822], ["O", 0.0233, 0.1333, 0.6875], ["Sc", 0.9316, 0.359, 0.765], ["Sc", 0.7406, 0.47, 0.7176], ["Sc", 0.0997, 0.6573, 0.8163], ["O", 0.283, 0.216, 0.7415], ["O", 0.3647, 0.9872, 0.791], ["O", 0.9264, 0.7756, 0.911], ["Ta", 0.9607, 0.1361, 0.8881], ["Sc", 0.859, 0.8645, 0.9387], ["O", 0.8041, 0.154, 0.9595], ["Sc", 0.6523, 0.988, 0.9323], ["O", 0.8373, 0.6782, 0.6365], ["O", 0.8117, 0.9843, 0.9091], ["O", 0.3522, 0.6682, 0.635]]}, "definitions": "The barrier for holes is the channel's valence edge less the insulator's, and that for electrons is the insulator's conduction edge less the channel's. By our own rule, the glass's valence edge passes over one filled level for every 20 anions, which in oxides usually puts it 0.2 to 0.7 eV under the highest, and with nitrogen can put it further. Its conduction edge passes over up to as many empty levels that are spread over fewer than ten atoms.", "run_times": ["r²SCAN and HSE06 on the channel's crystal (4 atoms): 11 s on 16 vCPUs (Intel Xeon).", "melt, quench and vibrations of the glass with PET-MAD, 6 runs (108 atoms): 968 to 3,310 s each on 4 vCPUs (AMD EPYC, Intel Xeon).", "r²SCAN relaxation of the glass in the DFT code, 6 runs (108 atoms): 245 to 1,300 s each on 16 vCPUs (AMD EPYC, Intel Xeon).", "levels of the glass in the DFT code, once with HSE06 and twice with dielectric-dependent PBE0, 6 runs (108 atoms): 256 to 630 s each on 16 vCPUs (AMD EPYC, Intel Xeon).", "melt and quench of the insulator on the channel with PET-MAD, 10 runs (285 atoms): 604 to 3,430 s each on 16 vCPUs (AMD EPYC, Intel Xeon).", "r²SCAN relaxation of the stack in the DFT code, 10 runs (375 atoms): 436 to 1,107 s each on 16 vCPUs (AMD EPYC, Intel Xeon)."]}